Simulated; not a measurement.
{"property": "adsorption energy", "adsorbate": "AlMe3", "adsorbate_name": "trimethylaluminium", "adsorbate_formula": "C3H9Al", "surface": "bare MgO(100)", "series": ["Adsorption of the methylaluminium chlorides on bare MgO(100), changing the number of Cl", "Adsorption of compounds of Al on bare MgO(100), changing the ligands", "Adsorption of the compounds MMe3 on bare MgO(100), changing the central atom M", "Adsorption of AlMe3 on bare oxides, changing the oxide"], "definition": "The energy of the slab with one adsorbate, less those of the relaxed clean slab and the free adsorbate, so that a negative one means binding. It has no zero-point, thermal or spin–orbit term.", "method": "Plane-wave PAW DFT, with a dipole correction and Gaussian smearing of 0.01 eV, extrapolated to none. r²SCAN+rVV10 relaxed the slabs at a cutoff of 570 eV with the Γ point. rev-vdW-DF2, RPBE-D3, HSE06-D3 and ωB97M-V are self-consistent single points on those structures, at 510 eV (570 for ωB97M-V). D3 is the dftd3 library's, with zero damping for RPBE and Becke–Johnson damping for HSE06. The free adsorbate is in a box, at Γ, relaxed from a conformer that the learned potential OrbMol chose. The DFT code's cutoffs are the middle of a smooth edge, and its single points have its search for lower electronic states. The slab's runs have no spin, and that with the adsorbate was tested for a magnetic state.", "slab": "The slab was cut from the bulk crystal, with 3 planes, of which the lowest is held. Its back is bare and relaxed. Its cell has 48 Mg and 48 O, and one adsorbate on one side, which is 0.71 per nm².", "search": "The learned potential PET-MAD with D3 and another learned potential proposed poses from 240 starts and 48 further moves. DFT took a few steps in 5 trials, and went on to relax 2. The search was for the whole molecule, and didn't look for its reactions, whose products may lie much lower. Starts were put in contact, so a barrier may lie between the gas and a structure here.", "known_errors": "Against 25 measured energies of small molecules on bare MgO, TiO₂ and ZnO, r²SCAN+rVV10 passed our check. It missed them by 0.12 eV on average (20% of their mean), always binding too strongly, and changes between like cases by 0.08 eV (23%). The other methods' errors in the energies were 9% in rev-vdW-DF2, 17% in RPBE-D3, 24% in HSE06-D3 and 19% in ωB97M-V. None of those adsorbates had Al, so this case counts as unchecked. In 76 adsorptions of molecules on silicon and, less often, its oxide and nitride, mostly weak ones, the mean differences from our values corrected to CCSD(T) were 8% (0.05 eV) for r²SCAN+rVV10, 10% for rev-vdW-DF2, 12% for ωB97M-V, 15% for RPBE-D3 and 17% for HSE06-D3. In 70 random cases, two searches that were at least as thorough as this one differed by over 0.05 eV in five (by up to 1.2 eV, or about 50%), and in a sixth only one of them found a minimum with the molecule whole. So a lower structure is missed in a few per cent or more. In 25 cases, 1.3 to 2 times the area moved the energy by 0.02 eV on average (1%), and 0.19 at most. In 27 cases on nine crystalline faces, a slab half as thick again moved it by 0.01 eV on average (1%) and 0.08 at most, but on rutile TiO₂(110) the thickness moved it by up to 0.3 eV (12%).", "notes": ["The energies count from a single molecule, but its vapour can be largely dimers or larger clusters, from which it would bind less strongly."], "adsorption_energy_eV": {"r²SCAN+rVV10": -2.03, "rev-vdW-DF2": -1.65, "RPBE-D3": -1.97, "HSE06-D3": -2.31, "ωB97M-V": -2.01}, "agreement": "The 5 functionals agree on the sign. They span 0.66 eV, or 33% of r²SCAN+rVV10's value.", "the_same_from_half_of_Al2Me6_eV": {"r²SCAN+rVV10": -1.47, "rev-vdW-DF2": -1.21, "RPBE-D3": -1.56, "HSE06-D3": -1.79, "ωB97M-V": -1.53}, "log10_of_the_desorption_rate_per_s": {"about": "Only an estimate, which takes the binding energy for the barrier. Its prefactor of 1e16 per second is assumed, and could be off by two or three powers of ten. Each 0.1 eV of error in the energy is about another, and r²SCAN+rVV10 mostly binds too strongly, so the true rate is probably higher, and may lie outside the range. A reaction may come first.", "150 °C": {"r²SCAN+rVV10": -8, "range_over_the_functionals": [-12, -4]}, "300 °C": {"r²SCAN+rVV10": -2, "range_over_the_functionals": [-4, 1]}}, "in_r²SCAN+rVV10": {"geometry": {"about": "A bond here is a distance within 0.4 Å of the sum of two covalent radii, or 0.3 Å with H.", "binding": "Its Al is bonded to 1 O of the surface; 1 of its C is bonded to 1 Mg of the surface.", "bonds_to_the_surface": {"adsorbate Al (which had bonds to 3 C) to surface O (which had bonds to 5 Mg)": {"ang": [1.86], "bond_index_ICOBI": [0.59]}, "adsorbate C (which had bonds to 1 Al and 3 H) to surface Mg (which had bonds to 5 O)": {"ang": [2.53], "bond_index_ICOBI": [0.04]}}, "height_of_its_lowest_Al_over_the_outermost_Mg_and_O_ang": 2.09, "its_most_changed_bonds_free_and_adsorbed_ang": {"Al–C": [[1.953, 2.007], [1.953, 1.996], [1.953, 1.99]]}, "angles_free_and_adsorbed_deg": {"at its bonded Al": [[120.0, 120.0, 120.0], [108.0, 108.1, 115.5]]}, "largest_move_in_the_slab_but_for_H_ang": {"O": 0.23}, "shortest_distance_to_its_periodic_images_ang": 6.86}, "parts_of_the_energy_eV": {"straining_the_slab": 0.39, "straining_the_adsorbate": 0.61, "joining_the_two_in_those_shapes": -3.03}, "rVV10's_term_within_the_whole_eV": -0.37, "bader_charges_e": {"net_on_the_adsorbate's_atoms": -0.06, "at_its_closest_bonds_before_and_after": {"adsorbate Al (which had bonds to 3 C)": [2.35, 2.42], "surface O (which had bonds to 5 Mg)": [-1.74, -1.78], "adsorbate C (which had bonds to 1 Al and 3 H)": [-0.75, -0.76], "surface Mg (which had bonds to 5 O)": [1.74, 1.75]}}, "dipole_of_the_free_adsorbate_debye": 0.0, "shift_of_the_vacuum_level_on_adsorption_eV": 0.49, "structure": {"about": "In Å, from the slab's nearest atom, with z along the outward normal.", "cell_ang": [[11.866, 0.0, 0.0], [0.0, 11.866, 0.0], [0.0, 0.0, 25.0]], "adsorbate": ["Al 0.12 -0.19 1.84", "C -1.62 -0.93 2.48", "H -2.46 -0.23 2.44", "H -1.44 -1.14 3.55", "H -1.98 -1.89 2.09", "C 1.57 -1.48 2.34", "H 1.50 -2.54 2.10", "H 1.42 -1.44 3.43", "H 2.61 -1.17 2.20", "C 0.61 1.60 2.57", "H 1.55 2.05 2.22", "H -0.15 2.38 2.47", "H 0.77 1.46 3.65"], "nearest_atoms_of_the_slab": ["O 0.00 0.00 0.00", "Mg -1.55 -1.53 -0.20", "Mg 1.52 1.54 -0.22", "Mg 1.55 -1.55 -0.19", "O 2.97 0.01 -0.25", "O -2.99 -2.98 -0.24", "O -2.97 0.01 -0.26", "O -0.01 2.97 -0.26", "O -0.01 -2.98 -0.25", "O 2.99 -2.99 -0.26", "O 2.97 2.98 -0.23", "Mg 1.48 -4.46 -0.28", "Mg 4.46 -1.48 -0.28", "Mg -1.53 1.53 -0.27", "Mg -4.46 -1.48 -0.27", "Mg 1.48 4.46 -0.27", "Mg -1.48 -4.46 -0.27", "Mg -1.49 4.46 -0.28", "Mg -4.46 1.48 -0.28", "Mg 4.46 1.48 -0.27"]}}, "orbital_levels_from_the_vacuum_eV": {"about": "A thin slab's edges differ from a thick crystal's, and may be those of either face. An empty level within 1.2 eV of the vacuum is left out.", "r²SCAN+rVV10": {"clean_slab_over_the_whole_zone": {"highest_filled": -5.45, "lowest_empty": -1.36}, "free_adsorbate": {"highest_filled": -6.51}, "with_the_adsorbate_on_the_mesh": {"highest_filled": -5.93, "lowest_empty": -1.76, "shares_of_those_on_the_adsorbate": [0.01, 0.05]}}, "HSE06": {"clean_slab_over_the_whole_zone": {"highest_filled": -6.1, "lowest_empty": -1.22}, "free_adsorbate": {"highest_filled": -7.15}, "with_the_adsorbate_on_the_mesh": {"highest_filled": -6.63, "lowest_empty": -1.66, "shares_of_those_on_the_adsorbate": [0.04, 0.05]}}}, "runs_below": "They are those on the slab with its adsorbate, and any that ran out of memory. The references' had like inputs, and are left out with their warnings. The first steps were stopped after six on purpose, which the DFT code can call a failure.", "run_times": ["relaxations with a learned potential, and not DFT (109 atoms): 33 s on one shared H100.", "search for poses with the learned potential PET-MAD-S 1.6.0 and D3 (109 atoms): 652 s on 16 vCPUs (Intel Xeon).", "r²SCAN+rVV10 first steps from several poses in the DFT code, 2 runs (109 atoms): 80 to 351 s each on 8 vCPUs (AMD EPYC).", "r²SCAN+rVV10 relaxation (109 atoms): 38 s on 8 vCPUs (AMD EPYC).", "r²SCAN+rVV10 single point, 2 runs (109 atoms): 118 to 197 s each on 8 vCPUs (AMD EPYC).", "rev-vdW-DF2 and RPBE single points (109 atoms): 52 s on 8 vCPUs (AMD EPYC).", "HSE06 single point (109 atoms): 15 s on one H200.", "ωB97M-V single point (109 atoms): 21 s on one H200.", "run in the DFT code that needed more memory: 50 s on 8 vCPUs (AMD EPYC)."]}